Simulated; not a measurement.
{"property": "hyperfine couplings of a paramagnetic defect, as ESR and ENDOR would see them", "host": "wurtzite AlN", "formula": "AlN", "defect": "a vacancy of Al", "symbol": "v_Al", "charge": 0, "spin_S": "3/2", "method": "Every coupling is calculated by DFT, and not measured, in the plane-wave PAW program VASP 6.6.1 (a patched build), with the tensors as in Szász, Hornos, Marsman and Gali (Phys. Rev. B 88, 075202). Each is under its method's name: the screened hybrid HSE06; DD-PBE0, an unscreened hybrid with a share of 1/ε∞ = 0.236 of exact exchange (with ε∞ from r²SCAN in our DFT code); the meta-GGA r²SCAN; or the GGA PBEsol. With less exact exchange a trapped carrier tends to spread further. The cell has 160 sites, on r²SCAN's lattice from our DFT code, with the Γ point alone, a cutoff of 400 eV and the PAW files Al_GW and N. The starting structure and the spin came from an earlier search over sites, shapes and spins, in r²SCAN and HSE06 in our DFT code. HSE06 relaxed it at that spin, aiming at forces under 0.05 eV/Å. Each method was then made self-consistent at that one structure and spin, from HSE06's orbitals. To show the one k-point's error, which is probably smaller in the hybrids, PBEsol was also run on a 2×2×2 Monkhorst–Pack mesh. The contact term includes VASP's perturbative term for the core's polarisation at N, which VASP finds with a GGA's potential in every method. It leaves out the frozen core's polarisation at Al. No zero-field splitting is given, since this method can't give one for spins on heavier atoms or on separate anions. The calculation is scalar-relativistic, with no spin–orbit coupling, and so has no g shift and no orbital term. It has no vibrations either. Nuclear spins, moments and abundances are from EasySpin's table, after Stone (IAEA INDC(NDS)-0658 and 0650).", "lab_check": "For nuclei other than transition-metal guests' own, the method passed its check against 73 measured couplings of 45 centres: HSE06's median error in a coupling's size was 7%, with 65 within 30%. DD-PBE0's was 7%, r²SCAN's 10% and PBEsol's 19%. HSE06's median error in 16 measured quadrupole couplings' sizes was 8%, and 58 of 71 centres had the point group of their source's model. Signs weren't checked, and many of the measured values were read from abstracts or from others' tables. Another 8 measured centres have no finished calculation.", "known_error": "In tests in HSE06 on a few centres, the largest coupling of the atom with the most spin changed by up to 7% in a cell twice as large (5 centres, in SiC, AlN, Si₃N₄ and HfO₂), by up to 3% with a higher cutoff and finer grids (9 centres), and by under 1% when relaxed further (10). In the first two of those tests, weaker couplings changed by up to 11% and 6%. All of those were at the Γ point. For five more centres in smaller cells of InGaZnO₄, In₂O₃ and ZnO, three of them at a mean-value point, the higher cutoff and finer grids changed none by over 4%. In narrower gaps the spin reaches further, and the errors are larger: for Se⁺ in Si, in PBEsol, 512 sites on a mesh changed the nearest Si's coupling by about 20%, and a weaker one by over a factor of two. Each PAW file was tested on a few small radicals or free ions, against all-electron X2C in PySCF in the same functional, with the coupling's operator by our own code. Each isotope below has VASP's error in a for the worst test with s-like spin, and for the worst with pure p or d spin, whose a comes from polarisation alone, where there was such a test. Those errors are percentages of the all-electron HSE06 value, and a positive one lies on the side away from zero. With p or d spin, much of r²SCAN's and PBEsol's difference from HSE06 in a is this error in the core's treatment, so b and the atoms' spins compare the functionals more fairly. The field gradients weren't tested in that way. Quadrupole couplings of B, Zn, Ga, Ge and In may be somewhat off. Searching 61 defects again, with three times the random moves, found a lower state at 7 of their 183 stable charges (4%).", "definitions": "Couplings are for H = S·A·I, with the state's whole spin S, and include the sign of the isotope's magnetic moment. The isotropic part a is the contact term. The axial part b is half of the dipolar principal value of largest size, so an axial tensor has a + 2b along its axis and a − b across it. At g = 2, 28.0 MHz splits a line by 1 mT. Vzz is the electric field gradient's principal value of largest size, and η is |Vxx − Vyy|/|Vzz|. In the methods other than HSE06, b and Vzz are from the principal values whose axes lie nearest to HSE06's. An atom's spin is the net spin, in electrons, of all the space that is nearer to it than to any other atom, so a vacancy's is shared among its neighbours. The parts by angular momentum are those within its PAW sphere, which misses much of a diffuse orbital and can take in some of a neighbour's. Places are in Å from the defect's middle. They and the axes are in the Cartesian frame of the primitive cell below. A small v is a vacancy.", "notes": ["Another state, with Sz = 1/2, was relaxed too, and in HSE06 lies 0.12 eV above this one. That one has opposed spins, and so is a mixture of spin states, whose own energies usually lie further apart.", "The quadrupole coupling of Al may be somewhat too small, through its PAW file."], "structure_in_HSE06": {"in_words": "A 4-fold site of Al is empty.", "atoms_as_element_x_y_z_spin": ["N 0.00 0.00 2.06 0.55", "N 1.72 -1.00 -0.65 0.71", "N -1.72 -1.00 -0.65 0.71", "N 0.00 1.99 -0.65 0.71"]}, "spin_on_all_atoms_by_element": {"HSE06": {"Al": 0.01, "N": 2.99}, "DD-PBE0": {"Al": 0.01, "N": 2.99}, "r²SCAN": {"Al": 0.01, "N": 3.0}, "PBEsol": {"Al": 0.07, "N": 2.93}, "PBEsol on the mesh": {"Al": 0.07, "N": 2.93}}, "isotopes": {"¹⁴N": {"I": "1", "γ/2π_MHz/T": 3.078, "Q_barn": 0.02044, "natural_abundance_percent": 99.632, "tests_on_radicals": {"with s-like spin": {"all_electron_a_in_HSE06_MHz": 127, "VASP's_error_percent": {"HSE06": 2, "r²SCAN": 13, "PBEsol": 5}}, "with pure p spin": {"all_electron_a_in_HSE06_MHz": 26.2, "VASP's_error_percent": {"HSE06": 6, "r²SCAN": 67, "PBEsol": 22}}, "VASP's_error_in_b_in_HSE06_percent": 3}}, "²⁷Al": {"I": "5/2", "γ/2π_MHz/T": 11.103, "Q_barn": 0.1466, "natural_abundance_percent": 100.0, "tests_on_radicals": {"with s-like spin": {"all_electron_a_in_HSE06_MHz": 640, "VASP's_error_percent": {"HSE06": -1, "r²SCAN": -5, "PBEsol": 0}}, "with pure p spin": {"all_electron_a_in_HSE06_MHz": -118, "VASP's_error_percent": {"HSE06": 4, "r²SCAN": 11, "PBEsol": -4}}, "VASP's_error_in_b_in_HSE06_percent": 0}}}, "about_the_shells": "No symmetry was imposed on the runs. The approximate point group has those of the crystal's operations that keep the nearby atoms within 0.07 Å (0.2 Å in a flexible network, if its bonds match), and the main spins and their couplings within 15%, in HSE06 or on a mesh if one was run. Spins and tensors are averaged over it, since the supercell and its k-point often have less symmetry than the defect. Where they split like nuclei by more than that, the group found is too low. A shell is the nuclei of one element that lie about as far from the defect's middle and whose principal values match within about 5% of the largest, by symmetry or by chance. Its values are their mean, and its place, neighbours and axis are those of one of them. Only the defect's own atoms, those with the most spin and the most strongly coupled are given, and none that lies nearly as close to the defect's image in the next cell. The values are for one frozen structure, whose spin can be gathered on fewer atoms than ESR finds. A real centre that hops or tunnels between like distortions shows their average, and one on another of the host's sites may differ.", "approximate_point_group": "C3v", "shells": [{"nucleus": "¹⁴N", "count": 3, "role": "the one with the most spin in HSE06", "place_Å": "-1.72 -1.00 -0.65", "neighbours": "3 Al at 1.86 to 1.88 Å", "spin_on_each_atom": {"HSE06": 0.709, "DD-PBE0": 0.707, "r²SCAN": 0.69, "PBEsol": 0.63, "PBEsol on the mesh": 0.633}, "spin_in_its_sphere_in_HSE06": {"s": 0.02, "p": 0.454}, "isotropic_a_MHz": {"HSE06": 10.5, "DD-PBE0": 10.3, "r²SCAN": 16.4, "PBEsol": 7.54, "PBEsol on the mesh": 7.64}, "core's_part_of_a_in_HSE06_MHz": -10.8, "axial_b_MHz": {"HSE06": 10.8, "DD-PBE0": 10.8, "r²SCAN": 10.6, "PBEsol": 9.31, "PBEsol on the mesh": 9.37}, "principal_values_in_HSE06_MHz": [32.1, -0.32, -0.31], "axis_of_b_in_HSE06": "0.81 0.47 0.35", "quadrupole_coupling_eQVzz/h_MHz": {"HSE06": 4.7, "DD-PBE0": 4.7, "r²SCAN": 4.56, "PBEsol": 4.0, "PBEsol on the mesh": 4.04}, "η_in_HSE06": 0.03}, {"nucleus": "¹⁴N", "count": 1, "place_Å": "0.00 0.00 2.06", "from_the_nearest_atom_with_the_most_spin_Å": 3.36, "neighbours": "3 Al at 1.86 Å", "spin_on_each_atom": {"HSE06": 0.547, "DD-PBE0": 0.548, "r²SCAN": 0.55, "PBEsol": 0.535, "PBEsol on the mesh": 0.534}, "spin_in_its_sphere_in_HSE06": {"s": 0.018, "p": 0.363}, "isotropic_a_MHz": {"HSE06": 10.1, "DD-PBE0": 9.92, "r²SCAN": 14.5, "PBEsol": 7.3, "PBEsol on the mesh": 7.4}, "core's_part_of_a_in_HSE06_MHz": -8.7, "axial_b_MHz": {"HSE06": 8.54, "DD-PBE0": 8.56, "r²SCAN": 8.61, "PBEsol": 7.93, "PBEsol on the mesh": 7.92}, "principal_values_in_HSE06_MHz": [27.2, 1.6, 1.6], "axis_of_b_in_HSE06": "0.00 0.00 1.00", "quadrupole_coupling_eQVzz/h_MHz": {"HSE06": 3.58, "DD-PBE0": 3.59, "r²SCAN": 3.58, "PBEsol": 3.38, "PBEsol on the mesh": 3.35}, "η_in_HSE06": 0.0}, {"nucleus": "²⁷Al", "count": 6, "place_Å": "1.59 2.70 0.02", "from_the_nearest_atom_with_the_most_spin_Å": 1.86, "neighbours": "4 N at 1.86 to 1.89 Å", "spin_on_each_atom": {"HSE06": -0.001, "DD-PBE0": -0.001, "r²SCAN": -0.002, "PBEsol": 0.002, "PBEsol on the mesh": 0.003}, "spin_in_its_sphere_in_HSE06": {"s": -0.003, "p": -0.004, "d": 0.004}, "isotropic_a_MHz": {"HSE06": -8.39, "DD-PBE0": -8.31, "r²SCAN": -8.44, "PBEsol": -7.08, "PBEsol on the mesh": -6.63}, "axial_b_MHz": {"HSE06": 0.39, "DD-PBE0": 0.39, "r²SCAN": 0.33, "PBEsol": 0.37, "PBEsol on the mesh": 0.36}, "principal_values_in_HSE06_MHz": [-8.83, -8.72, -7.62], "axis_of_b_in_HSE06": "0.87 0.25 0.42", "quadrupole_coupling_eQVzz/h_MHz": {"HSE06": -2.69, "DD-PBE0": -2.69, "r²SCAN": -2.71, "PBEsol": -2.95, "PBEsol on the mesh": -2.88}, "η_in_HSE06": 0.63}, {"nucleus": "²⁷Al", "count": 3, "place_Å": "-1.55 -0.89 -2.52", "from_the_nearest_atom_with_the_most_spin_Å": 1.88, "neighbours": "4 N at 1.87 to 1.89 Å", "spin_on_each_atom": {"HSE06": 0.003, "DD-PBE0": 0.003, "r²SCAN": 0.002, "PBEsol": 0.005, "PBEsol on the mesh": 0.005}, "spin_in_its_sphere_in_HSE06": {"s": -0.002, "p": -0.003, "d": 0.004}, "isotropic_a_MHz": {"HSE06": -7.32, "DD-PBE0": -7.26, "r²SCAN": -7.45, "PBEsol": -6.26, "PBEsol on the mesh": -6.28}, "axial_b_MHz": {"HSE06": 0.44, "DD-PBE0": 0.44, "r²SCAN": 0.39, "PBEsol": 0.4, "PBEsol on the mesh": 0.41}, "principal_values_in_HSE06_MHz": [-7.88, -7.65, -6.43], "axis_of_b_in_HSE06": "-0.36 -0.21 0.91", "quadrupole_coupling_eQVzz/h_MHz": {"HSE06": 2.83, "DD-PBE0": 2.83, "r²SCAN": 2.66, "PBEsol": 2.57, "PBEsol on the mesh": 2.54}, "η_in_HSE06": 0.87}, {"nucleus": "²⁷Al", "count": 3, "place_Å": "1.57 -0.91 2.48", "from_the_nearest_atom_with_the_most_spin_Å": 3.13, "neighbours": "4 N at 1.86 to 1.91 Å", "spin_on_each_atom": {"HSE06": -0.002, "DD-PBE0": -0.002, "r²SCAN": -0.002, "PBEsol": 0.002, "PBEsol on the mesh": 0.002}, "spin_in_its_sphere_in_HSE06": {"s": -0.002, "p": -0.003, "d": 0.003}, "isotropic_a_MHz": {"HSE06": -6.8, "DD-PBE0": -6.76, "r²SCAN": -6.95, "PBEsol": -5.98, "PBEsol on the mesh": -5.94}, "axial_b_MHz": {"HSE06": 0.32, "DD-PBE0": 0.33, "r²SCAN": 0.29, "PBEsol": 0.34, "PBEsol on the mesh": 0.34}, "principal_values_in_HSE06_MHz": [-7.28, -6.97, -6.16], "axis_of_b_in_HSE06": "0.87 -0.50 0.02", "quadrupole_coupling_eQVzz/h_MHz": {"HSE06": 4.05, "DD-PBE0": 4.05, "r²SCAN": 4.01, "PBEsol": 4.13, "PBEsol on the mesh": 4.1}, "η_in_HSE06": 0.67}, {"nucleus": "¹⁴N", "count": 6, "place_Å": "-4.67 -0.89 -0.59", "from_the_nearest_atom_with_the_most_spin_Å": 2.94, "neighbours": "4 Al at 1.88 to 1.90 Å", "spin_on_each_atom": {"HSE06": 0.03, "DD-PBE0": 0.03, "r²SCAN": 0.034, "PBEsol": 0.042, "PBEsol on the mesh": 0.038}, "spin_in_its_sphere_in_HSE06": {"s": 0.001, "p": 0.022}, "isotropic_a_MHz": {"HSE06": 0.86, "DD-PBE0": 0.84, "r²SCAN": 1.15, "PBEsol": 0.69, "PBEsol on the mesh": 0.84}, "core's_part_of_a_in_HSE06_MHz": -0.55, "axial_b_MHz": {"HSE06": 0.61, "DD-PBE0": 0.61, "r²SCAN": 0.68, "PBEsol": 0.77, "PBEsol on the mesh": 0.7}, "principal_values_in_HSE06_MHz": [2.08, 0.25, 0.24], "axis_of_b_in_HSE06": "1.00 -0.04 -0.01", "quadrupole_coupling_eQVzz/h_MHz": {"HSE06": 0.06, "DD-PBE0": 0.06, "r²SCAN": 0.09, "PBEsol": 0.14, "PBEsol on the mesh": 0.11}}, {"nucleus": "¹⁴N", "count": 3, "place_Å": "1.56 -0.90 4.39", "from_the_nearest_atom_with_the_most_spin_Å": 5.04, "neighbours": "4 Al at 1.88 to 1.91 Å", "spin_on_each_atom": {"HSE06": 0.024, "DD-PBE0": 0.025, "r²SCAN": 0.029, "PBEsol": 0.036, "PBEsol on the mesh": 0.035}, "spin_in_its_sphere_in_HSE06": {"s": 0.001, "p": 0.018}, "isotropic_a_MHz": {"HSE06": 0.73, "DD-PBE0": 0.73, "r²SCAN": 1.01, "PBEsol": 0.7, "PBEsol on the mesh": 0.69}, "core's_part_of_a_in_HSE06_MHz": -0.45, "axial_b_MHz": {"HSE06": 0.5, "DD-PBE0": 0.51, "r²SCAN": 0.58, "PBEsol": 0.67, "PBEsol on the mesh": 0.65}, "principal_values_in_HSE06_MHz": [1.73, 0.23, 0.22], "axis_of_b_in_HSE06": "0.51 -0.29 0.81", "quadrupole_coupling_eQVzz/h_MHz": {"HSE06": 0.09, "DD-PBE0": 0.09, "r²SCAN": 0.12, "PBEsol": 0.2, "PBEsol on the mesh": 0.17}}, {"nucleus": "²⁷Al", "count": 1, "place_Å": "0.00 0.00 4.95", "from_the_nearest_atom_with_the_most_spin_Å": 5.94, "neighbours": "4 N at 1.89 to 1.91 Å", "spin_on_each_atom": {"HSE06": -0.001, "DD-PBE0": -0.001, "r²SCAN": -0.002, "PBEsol": 0.0, "PBEsol on the mesh": 0.0}, "spin_in_its_sphere_in_HSE06": {"p": -0.001}, "isotropic_a_MHz": {"HSE06": 1.0, "DD-PBE0": 1.02, "r²SCAN": 1.14, "PBEsol": 1.66, "PBEsol on the mesh": 1.78}, "axial_b_MHz": {"HSE06": 0.13, "DD-PBE0": 0.13, "r²SCAN": 0.13, "PBEsol": 0.17, "PBEsol on the mesh": 0.17}, "principal_values_in_HSE06_MHz": [1.26, 0.86, 0.86], "axis_of_b_in_HSE06": "0.00 0.00 1.00", "quadrupole_coupling_eQVzz/h_MHz": {"HSE06": 2.73, "DD-PBE0": 2.73, "r²SCAN": 2.7, "PBEsol": 2.66, "PBEsol on the mesh": 2.63}, "η_in_HSE06": 0.0}], "agreement_between_methods": {"about": "Each is against HSE06. The overlap is 1 − Σ|s − s′|/Σ(|s| + |s′|) over all atoms, and is 1 where their spins are the same. The counts and the mean are over the shells above that have a principal value of 5 MHz or more in HSE06, and the mean is of the changes' sizes, in the principal value whose axis lies nearest to that of HSE06's largest. DD-PBE0 has nearly HSE06's share of exact exchange in this host, so their agreement is little test.", "DD-PBE0": {"overlap_of_the_atoms'_spins": 1.0, "shells_with_the_same_sign_of_a": "5 of 5", "same_strongest_shell": true, "mean_change_in_the_largest_principal_value_percent": 1}, "r²SCAN": {"overlap_of_the_atoms'_spins": 0.98, "shells_with_the_same_sign_of_a": "5 of 5", "same_strongest_shell": true, "mean_change_in_the_largest_principal_value_percent": 7}, "PBEsol": {"overlap_of_the_atoms'_spins": 0.92, "shells_with_the_same_sign_of_a": "5 of 5", "same_strongest_shell": true, "mean_change_in_the_largest_principal_value_percent": 14}}, "host_crystal": {"space_group": "P6_3mc", "primitive_cell_Å": ["3.1071 0.0000 0.0000", "-1.5536 2.6908 0.0000", "0.0000 0.0000 4.9789"], "supercell_matrix": [[-4, 0, 0], [1, -2, 2], [2, 5, 0]], "nearest_image_Å": 12.4}, "run_times": ["a rough start in PBEsol or PBEsol+U, an HSE06 relaxation, and the couplings in HSE06 and then in the three other methods, and in PBEsol on a mesh, in VASP (159 atoms): 3,505 s on 16 vCPUs (AMD EPYC).", "a rough start in PBEsol or PBEsol+U and an HSE06 relaxation of the other state, in VASP (159 atoms): 717 s on 16 vCPUs (AMD EPYC)."]}